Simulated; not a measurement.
{"formula": "K3Sc2SbTe6", "space_group": "C2/m", "property": "Mössbauer parameters", "of": {"nucleus": "121Sb"}, "method": {"name": "r²SCAN+rVV10", "program": "dft", "known_error": "In our tests its isomer shifts missed 16 measured ones by 0.5 mm/s on average, and its quadrupole couplings missed 83 measured ones of various elements, three of them Sb's, by 10% in the median."}, "notes": ["The parameters are for atoms at rest. Velocities are for the γ ray of 37.13 keV. The coupling is eQVzz, for the ground level's tabulated quadrupole moment Q of −543 mb (Stone, IAEA, INDC(NDS)-0833, 2021).", "The isomer shift is against InSb, from the density at the nucleus by a straight line that is fitted to the measured shifts of 16 sites. In our tests that line put InSb itself at +0.47 mm/s, and not at zero. How well it ranks similar crystals hasn't been tested.", "Spin–orbit coupling is left out, which can move the gradients at and beside Sb and Te. In our tests it moved some heavy elements' by next to nothing, and Bi's in Bi₂Se₃ by over half.", "The remaining notes are on the crystal's structure and ground state.", "The gap in r²SCAN+rVV10 is typically 20 to 30% too narrow, by our tests.", "With spin–orbit coupling a gap in r²SCAN+rVV10 is usually too narrow, so it needn't be nearer the real one than the gap without."], "values": {"sites": {"Sb": {"isomer_shift_mm_per_s": -6.97, "quadrupole_coupling_mm_per_s": 1.4, "Vzz_1e21_V_per_m2": -3.2, "asymmetry": 0.02, "Vzz_axis": "at 58° to its shortest bond (to Te)"}}}, "structure": {"cell": {"a": 7.535, "b": 13.063, "c": 8.437, "beta": 107.38}, "sites": [["K", "2a", 0, 0, 0], ["K", "4g", 0, 0.3368, 0], ["Sc", "4h", 0, 0.1671, 0.5], ["Sb", "2d", 0, 0.5, 0.5], ["Te", "4i", 0.2242, 0, 0.7012], ["Te", "8j", 0.2388, 0.3287, 0.7024]], "relaxed_in": "r²SCAN+rVV10", "starting_structure": "a calculated one from the Alexandria database"}, "ground_state": {"method": "r²SCAN+rVV10", "program": "dft", "energy_above_hull_meV_per_atom": 1, "magnetic_order": "none"}, "notes_on_the_results": {"notes": ["By Löwdin's projections, Sb's valence shell holds 1.94 s and 2.59 p electrons, of which the p orbital along the axis of Vzz holds 0.89 electrons, and the two across it 0.85 each on average. These counts move charge from anions to cations, so they compare only between sites with like neighbours, and to about 0.03 electron. In our tests an imbalance of under 0.2 electron followed the gradient poorly. In a few test crystals an s electron was worth about −19 mm/s of shift, and a p electron +1."]}, "run_times": {"this_property": ["r²SCAN+rVV10 single point with electric field gradients (12 atoms, 100 k-points): 13 s on 16 vCPUs (Intel Xeon).", "r²SCAN+rVV10 single point (12 atoms, 100 k-points): 21 s on 16 vCPUs (Intel Xeon).", "Together these used 9.1 vCPU-minutes."]}}